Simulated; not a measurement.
{"formula": "Ca5Au2Ga", "space_group": "I4/mcm", "property": "electric field gradients and quadrupole couplings", "method": {"name": "r²SCAN", "program": "dft", "known_error": "These runs use's own PAW data, which differ from the ground state's."}, "notes": ["The gradients are for atoms at rest. Vzz is the tensor's principal value of largest size. A coupling is the size of eQVzz/h, for the isotope's tabulated quadrupole moment Q (Stone, IAEA, INDC(NDS)-0833, 2021). A site's number counts its element's sites in the structure's order.", "Spin–orbit coupling is left out, which can move the gradients at and beside Au. In our tests it moved some heavy elements' by next to nothing, and Bi's in Bi₂Se₃ by over half."], "caution": "Some of these results are doubtful; see the notes after them.", "values": {"sites": {"Ca1": {"Vzz_1e21_V_per_m2": 1.25, "asymmetry": 0.0, "isotope": "43Ca", "quadrupole_coupling_size_MHz": 1.23, "highest_NQR_line_MHz": 0.264}, "Ca2": {"Vzz_1e21_V_per_m2": -0.47, "asymmetry": 0.91, "isotope": "43Ca", "quadrupole_coupling_size_MHz": 0.461, "highest_NQR_line_MHz": 0.09}, "Au": {"Vzz_1e21_V_per_m2": -15.5, "asymmetry": 0.06, "Vzz_axis": "at right angles to c (towards a neighbouring Au)", "isotope": "197Au", "quadrupole_coupling_size_MHz": 205, "highest_NQR_line_MHz": 103}, "Ga": {"Vzz_1e21_V_per_m2": 1.48, "asymmetry": 0.0, "isotope": "69Ga", "quadrupole_coupling_size_MHz": 6.13, "highest_NQR_line_MHz": 3.06}}}, "structure": {"cell": {"a": 7.898, "c": 14.493}, "sites": [["Ca", "4c", 0, 0, 0], ["Ca", "16l", 0.1708, 0.6708, 0.1433], ["Au", "8h", 0.3723, 0.8723, 0], ["Ga", "4a", 0, 0, 0.25]], "relaxed_in": "r²SCAN", "starting_structure": "a calculated one from the Alexandria database"}, "ground_state": {"method": "r²SCAN", "program": "dft", "energy_above_hull_meV_per_atom": 0, "magnetic_order": "none"}, "notes_on_the_results": {"notes": ["Among the atoms of Au, Vzz lies along 2 different directions.", "By Löwdin's projections in the DFT code, Au's d orbitals hold 9.69 electrons, and dxy + dx²−y² − (dxz + dyz)/2 − dz² is 0.00, with z along the axis of Vzz. These counts move charge from anions to cations, so they compare only between sites with like neighbours, and to about 0.03 electron. A positive imbalance makes Vzz more positive, but uneven p orbitals, which aren't counted, often outweigh it.", "The gradient at Au is less sure than the known error says. Those of linear gold(I) were 11 to 38% too small, and those of square-planar gold(III) up to 1.9 mm/s off, most of all where the measured one is near zero.", "At Ca1, Ca2 and Ga, a coarser mesh of k-points may change the gradient by up to a quarter, or by 0.04 × 10²¹ V/m² where it is small.", "Where the asymmetry is near 1, Vzz's sign and axis say little."]}, "run_times": {"this_property": ["r²SCAN single point with electric field gradients (16 atoms, 432 k-points): 43 s on 4 vCPUs (Intel Xeon).", "r²SCAN single point with electric field gradients on a coarser k-mesh as a check (16 atoms, 200 k-points): 69 s on 4 vCPUs (Intel Xeon).", "r²SCAN single point (16 atoms, 200 k-points): 45 s on 4 vCPUs (AMD EPYC).", "Together these used 10 vCPU-minutes."]}}